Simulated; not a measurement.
{"formula": "MoTe2", "space_group": "P-6m2", "property": "point defect", "of": {"defect": "Te vacancy", "site": ["Te", "2h", "1/3", "2/3", 0.0624]}, "method": {"name": "DD-RSH-CAM supercell at one k-point, with the atoms held where r²SCAN+rVV10 left them after a search in PBEsol, and corrected for its size", "program": "VASP 6.6.1, with our DFT code for the band gap and the permittivities, and pydefect 0.10.1 for the correction", "known_error": "Seven anion vacancies' levels were 0.2 eV from measured ones on average."}, "notes": ["The remaining notes are on the crystal's structure and ground state.", "Without spin–orbit coupling, a narrow gap in r²SCAN+rVV10 of a compound of Sb, Te, Hg or Tl can be too wide as well as too narrow."], "caution": "Some of these results are doubtful; see the notes after them.", "values": {"stable_charges": null, "transition_levels": null}, "structure": {"cell": {"a": 3.547, "c": 28.715}, "sites": [["Mo", "1a", 0, 0, 0], ["Mo", "1d", "1/3", "2/3", 0.5], ["Mo", "2g", 0, 0, 0.2523], ["Te", "2g", 0, 0, 0.4376], ["Te", "2h", "1/3", "2/3", 0.0624], ["Te", "2i", "2/3", "1/3", 0.1899], ["Te", "2i", "2/3", "1/3", 0.3147]], "relaxed_in": "r²SCAN+rVV10", "starting_structure": "a calculated one from the Open Quantum Materials Database"}, "ground_state": {"method": "r²SCAN+rVV10", "program": "our DFT code", "energy_above_hull_meV_per_atom": 8, "magnetic_order": "none"}, "notes_on_the_results": {"notes": ["Charges from +2 to −2 were calculated, in a supercell of 108 atoms whose images lie 10.6 Å apart. There, at one mean-value k-point, away from Γ, VASP relaxed 13 defect structures with PBEsol, and then, with r²SCAN+rVV10, the best at each charge that the defect held. A relaxation stops, often at its first step in the second functional, once it is predicted to gain under 4 meV more in the first or 8 meV in the second, and that gain is counted. One that runs out of steps may have up to 50 meV left. The size correction (after Kumagai and Oba) uses a static permittivity taken as 8 to 20 by axis. In our DFT code's perturbation theory with r²SCAN a polar vibration is too near zero in frequency to fix the permittivity, and that vibration is taken as real and very soft. Of three sites it is on the one that is lowest at a charge of +2, by 0.06 and 0.07 eV in PBEsol. Its other charges were started only there, and on another site its levels may differ. Of the four sites that Te has, only three were calculated.", "VASP then ran DD-RSH-CAM on three of the defect's structures and on the perfect cell, with the atoms held. Those are the states that were stable in r²SCAN or might become so, and the hybrid hasn't tested any other charge. The valence-band top is the perfect cell's highest level, moved by r²SCAN's step from its k-point to the true top, and the gap of 1.2 eV is DD-RSH-CAM's by our DFT code. These values leave out spin–orbit coupling, which narrows the ground state's gap by 0.02 eV. DD-RSH-CAM's share of exact exchange falls from 100% at short range to 7% at long range, which is the inverse of the crystal's electronic permittivity, and is half way between at 0.4 Å. Where a band edge is made of d levels whose shell isn't full, DD-RSH-CAM's gap can be far too wide: by 1 to 3 eV in the monoxides from MnO to NiO (Liu et al., 2020, J. Phys.: Condens. Matter 32, 015502). In our tests it is 0.7 eV too wide in TiO₂, whose shell is empty, and in LiCoO₂, whose cobalt has no moment, it is 6.5 eV where HSE06 gives 4.2.", "Its levels in DD-RSH-CAM aren't settled, since not every run finished soundly.", "Counting from the valence-band top, the study from r²SCAN+rVV10's energies, in HSE06's gap of 1.3 eV, has (0/−1) at 0.85 eV; (−1/−2) at 1.07 eV. That puts (0/−1) 0.43 eV and (−1/−2) 0.20 eV below HSE06's conduction-band bottom.", "These further numbers aren't settled. By DD-RSH-CAM's own states, at 0 and −1, (0/−1) lies 0.61 eV below the conduction-band bottom.", "The remaining notes are on the crystal's structure and ground state.", "The crystal lies 8 meV per atom above another structure of this formula, a measured one (COD 9009147) in space group P6_3/mmc."]}, "run_times": {"this_property": ["Our DFT code, r²SCAN DFPT permittivity and Born charges with their ground state (12 atoms, 162 k-points, further k-points of its own for the field's response): 43 s on 16 vCPUs (AMD EPYC).", "Our DFT code, RPA@r²SCAN dielectric matrix at one q-point with its ground state (12 atoms, 9 k-points, 1,305 empty bands, 150 eV screening cutoff): 2.1 min on 16 vCPUs (Intel Xeon).", "Our DFT code, DD-RSH-CAM single point, 2 runs (12 atoms, 64 k-points): 77 s to 1.9 min each on 16 vCPUs (Intel Xeon).", "Our DFT code, DD-RSH-CAM's screened stand-in single point with band energies (12 atoms, 64 k-points, bands at 2 k-points): 2.4 min on 16 vCPUs (Intel Xeon).", "Our DFT code, r²SCAN single point, 2 runs (12 atoms): 7 s (49 k-points) and 28 s (242 k-points) on 4 vCPUs (AMD EPYC).", "Our DFT code, r²SCAN single point with band energies, 3 runs (12 atoms, 49 k-points): from 10 s (bands at 14 k-points) to 16 s (bands at 39 k-points) on 4 vCPUs (AMD EPYC), summing to 38 s.", "Our DFT code, HSE06 single point with band energies (12 atoms, 64 k-points, bands at 2 k-points): 2.1 min on 16 vCPUs (Intel Xeon).", "Our DFT code, r²SCAN single point with band energies (12 atoms, 64 k-points, bands at 4 k-points): 16 s on 4 vCPUs (Intel Xeon).", "Our DFT code, r²SCAN DFPT Γ-point phonons, permittivity and Born charges with their ground state (12 atoms, 162 k-points, further k-points of its own for the field's response): 2.2 min on 16 vCPUs (Intel Xeon).", "pydefect, finite-size charge corrections, 13 runs: 2 to 4 s each on 4 vCPUs, summing to 38 s.", "Its runs, timed or not, include those on the perfect crystal, and the semilocal search for the defect's structures."]}}